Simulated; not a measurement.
{"formula": "CaInGaF6", "space_group": "P312", "property": "effective masses", "method": {"name": "r²SCAN without spin–orbit coupling or phonons, as the bare bands' conductivity masses, averaged over each edge's carriers at 300 K", "program": "The DFT code and BoltzTraP2 26.3.1", "known_error": "In our tests against HSE06 with spin–orbit coupling, r²SCAN's mean masses were 8% off for the electrons of 12 semiconductors and 13% off for the holes of nine, which were mostly too light."}, "notes": ["A carrier's mass is the harmonic mean over directions.", "The distance to the next band is the least at one k-point, among the states within 0.1 eV of the edge.", "Coordinates of k are in the reciprocal axes of the conventional cell.", "The remaining notes are on the crystal's structure and ground state.", "The gap of a halide in r²SCAN is typically 25 to 35% too narrow, by our tests."], "values": {"electron_mass_mₑ": 0.66, "electron_masses_by_direction_mₑ": {"in the ab plane": 0.73, "along c": 0.56}, "electron_density_of_states_mass_mₑ": 0.73, "effective_density_of_conduction_states_at_300_K_per_cm3": 1.6e+19, "conduction_bottom_at": "A", "distance_to_the_next_conduction_band_eV": 1.4, "hole_mass_mₑ": 1.9, "hole_masses_by_direction_mₑ": {"in the ab plane": 1.9, "along c": 1.9}, "hole_density_of_states_mass_mₑ": 2.8, "effective_density_of_valence_states_at_300_K_per_cm3": 1.2e+20, "valence_top_at": "near k = (0.33, 0.33, 0.22)", "distance_to_the_next_valence_band_eV": 2.94}, "structure": {"cell": {"a": 5.667, "c": 5.632}, "sites": [["Ca", "1a", 0, 0, 0], ["In", "1d", "1/3", "2/3", 0.5], ["Ga", "1e", "2/3", "1/3", 0], ["F", "6l", 0.3794, 0.0661, 0.8098]], "relaxed_in": "r²SCAN", "starting_structure": "a calculated one from the Alexandria database"}, "ground_state": {"method": "r²SCAN", "program": "dft", "energy_above_hull_meV_per_atom": 69, "magnetic_order": "none"}, "run_times": {"this_property": ["r²SCAN single point with band energies, 3 runs (9 atoms, 4×4×4 k-mesh): from 7 s (bands at 1 k-point) to 18 s (bands at 87 k-points) on 4 vCPUs (AMD EPYC), summing to 42 s.", "r²SCAN single point with band energies, 3 runs (9 atoms, 4×4×4 k-mesh): from 9 s (bands at 236 k-points) to 15 s (bands at 320 k-points) on 16 vCPUs (AMD EPYC), summing to 37 s.", "BoltzTraP2, band interpolation and Boltzmann transport (9 atoms, 2 bands, 348 irreducible k-points): 6 s on 4 vCPUs (AMD EPYC).", "Together these used 13 vCPU-minutes."]}}